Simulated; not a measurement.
{"formula": "CaNiZn2", "space_group": "Cmcm", "property": "plasma frequency and Fermi velocity", "method": {"name": "r²SCAN", "program": "The DFT code and BoltzTraP2 26.3.1", "known_error": "In our tests on 28 metals, its plasma frequencies missed the measured ones by 13% in the median and were mostly too high, most of all in the magnets Fe and FeSn, at 1.7 and 2.6 times the measured."}, "notes": ["BoltzTraP2 interpolated the bands from 1680 irreducible k-points. The sums over the Fermi surface are at 300 K, without spin–orbit coupling. The plasma frequency is Drude's, unscreened. All electrons are taken to have one mean free path λ, which isn't calculated. Correlations that make electrons heavier are left out."], "values": {"plasma_frequency_eV": 4.87, "rms_fermi_velocity_1e5_m_per_s": 5.53, "resistivity_times_mean_free_path_1e-16_ohm_m2": 12.6, "lowest_plasma_frequency_eV": 3.13, "highest_plasma_frequency_eV": 5.91, "resistivity_times_mean_free_path_along_best_axis_1e-16_ohm_m2": 9.67, "resistivity_times_mean_free_path_along_worst_axis_1e-16_ohm_m2": 25.9}, "structure": {"cell": {"a": 3.949, "b": 10.183, "c": 7.14}, "sites": [["Ca", "4c", 0, 0.051, 0.25], ["Ni", "4c", 0, 0.7717, 0.25], ["Zn", "8f", 0, 0.3281, 0.0629]], "relaxed_in": "r²SCAN", "starting_structure": "a calculated one from the Alexandria database"}, "ground_state": {"method": "r²SCAN", "program": "dft", "energy_above_hull_meV_per_atom": 23, "magnetic_order": "none"}, "notes_on_the_results": {"notes": ["The plasma frequency is 5.91 eV along c, 5.14 along a and 3.13 along b, with a root mean square of 4.87. On their own k-mesh, these sums have 0.53 states per eV and atom at the Fermi level.", "The resistivity times λ is 9.67 × 10⁻¹⁶ Ω m² along c, 10.4 along a and 25.9 along b, with a harmonic mean of 12.6."]}, "run_times": {"this_property": ["r²SCAN single point with band energies (8 atoms, 320 k-points, bands at 102 k-points): 24 s on 4 vCPUs (Intel Xeon).", "r²SCAN single point with band energies, 6 runs (8 atoms, 320 k-points): from 10 s (bands at 630 k-points) to 21 s (bands at 1,680 k-points) on 16 vCPUs (AMD EPYC), summing to 84 s.", "BoltzTraP2, band interpolation and Boltzmann transport, 4 runs (8 atoms, 6 bands): from 6 s (102 irreducible k-points) to 16 s (1,680 irreducible k-points) on 4 vCPUs (AMD EPYC), summing to 34 s.", "Together these used 26 vCPU-minutes."]}}